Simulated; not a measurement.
{"subject": "Diffusion of one W adatom on Cu(100) with Ni in a quarter of its top layer", "series": ["Adatoms on Cu(100) with Ni in a quarter of its top layer, in which the adatom changes", "W adatoms on Cu(100), with a solute in a quarter of its top layer, in which the solute changes"], "substrate": "The cell has Cu₇₆Ni₄ and one adatom, in 10.07 × 10.07 Å at 90°, and is 22.6 Å high. It was cut from the fcc crystal (a = 3.561 Å in r²SCAN+rVV10), with close-packed rows along x, and its lowest 32 atoms are held. The added element's arrangement is a chosen model, p(2×2), and wasn't compared with others, such as mixed, clustered or misfitted ones. The clean slab was relaxed in each semilocal method, also from one random shake, which found nothing lower by over 0.02 eV. No other reconstruction was tried, whatever the real face does.", "method": {"r²SCAN+rVV10": "Plane-wave PAW in the DFT code, with a cutoff of 510 eV (the middle of a smooth one), 3 × 3 k-points centred on Γ, Gaussian smearing of 0.15 eV extrapolated to zero, and a dipole correction. Spin is collinear, with a free moment. Each site and saddle is converged to 0.03 eV/Å on DFT's own forces, and each saddle's DFT curvature along its path is negative or nearly zero, unless a doubt says otherwise. Forces had an SCF tolerance of 1e-6 eV an atom, which is looser than the default. Each energy had the default, and the program's search for lower electronic states.", "PBEsol": "Converged in the same way at its own lattice constant (+0.1%), with a cutoff of 420 eV. Its points began at r²SCAN+rVV10's, and it had no search of its own for other sites or paths.", "RPBE": "Converged in the same way at its own lattice constant (+3.2%), with a cutoff of 420 eV. Its points began at r²SCAN+rVV10's, and it had no search of its own for other sites or paths.", "search": "The learned potential PET-OMat-S v1.0.0, corrected to this case's 44 r²SCAN+rVV10 points, proposed the structures. From 9 unlike places it found 2 sites and traced 2 paths between sites, and 5 exchanges with one surface atom, of which DFT followed the lowest if it came within about 0.6 eV of the hops. Every energy here is DFT's, but which sites a saddle joins, and the stability of each point in other directions, rest on that corrected potential.", "left_out": "The energies have no zero-point or thermal part, and no spin–orbit coupling. The cell is neutral, and the surface has no defects but those named."}, "known_errors": ["No measurement on a strained, capped, alloyed or partly covered metal was compared. Against 87 measured barriers on flat faces, mostly of metals, r²SCAN+rVV10's median error is 26% (0.08 eV), more often too high than too low, which misses our mark of 20%. Between cases that share an adatom or a substrate and differ by over 0.1 eV, it has the right order in 169 of 186 pairs, with a mean error of 47% of the mean difference. The measurements have errors too, and those of different laboratories sometimes differ severalfold. On the 67 that all three have, the median errors are 25% in r²SCAN+rVV10, 26% in PBEsol and 19% in RPBE.", "Against 26 measured adsorption energies of metal atoms, nearly all on metals, r²SCAN+rVV10's median error is 26% (0.53 eV; always guessing the measured median gives 15%), and it binds too strongly in 21. That misses our mark of 10%.", "A harder search from other starts, begun on another potential, was made for 24 random cases of this sort. It changed none of 31 barriers by over 0.03 eV, and 2 more had a value in only one of the searches. Rearranged structures are only met by chance, and it met one over 0.1 eV below the usual search's lowest in 1 of those cases. In one its lowest site was 1.6 eV (20%) higher.", "In 15 random cases on flat metals, two more layers with a finer k-mesh and more vacuum changed barriers by a mean of 0.01 eV (2% of their mean size) and at most 0.03 eV, and adsorption energies by a mean of 0.04 eV (1% or less of their mean size) and at most 0.14 eV. In 1 case the larger cell gave no barrier. In one more the two cells' lowest sites were unlike structures, 2.8 eV apart.", "In 11 random cases on flat metals, a wider cell changed barriers by a mean of 0.01 eV (3% of their mean size) and at most 0.07 eV, and adsorption energies by a mean of 0.04 eV (1% of their mean size) and at most 0.11 eV. In one more the two cells' lowest sites were unlike structures, 1.1 eV apart."], "meanings": "An adsorption energy is from the clean slab and the free atom, and is negative where the atom binds. A barrier for hopping is the highest saddle on the lowest route that was found from the adatom's lowest site to a copy of it, less that site's energy. A structure counts as rearranged, and not as a site, if an atom of the slab has left its place, or if the adatom lies over 2 Å below where it would touch the slab from above (by covalent radii).", "doubts": ["Some of these results are doubtful; see the notes after them."], "energies_eV": {"barrier for hopping, in the easiest direction": {"r²SCAN+rVV10": 1.253, "PBEsol": 1.422, "RPBE": 1.25}, "adsorption energy": {"r²SCAN+rVV10": -4.15, "PBEsol": -4.911, "RPBE": -3.598}, "energy after an exchange, from the adatom's lowest site": {"r²SCAN+rVV10": -1.118}}, "not_found": ["The barrier for exchange with a surface atom isn't given in r²SCAN+rVV10, as its top has an endless row of the surface halfway slid, which only so small a cell allows.", "The barrier for exchange with a surface atom isn't given in PBEsol, as its top has an endless row of the surface halfway slid, which only so small a cell allows.", "The barrier for exchange with a surface atom isn't given in RPBE, as its top has an endless row of the surface halfway slid, which only so small a cell allows."], "agreement_between_methods": ["The barrier for hopping spans 0.172 eV among these 3 methods, or 13% of their mean size.", "The adsorption energy spans 1.313 eV among these 3 methods, or 31% of their mean size.", "They agree on the sign of each energy that more than one of them gives."], "rates_per_second": {"about": "At 25, 100, 250 and 400 °C, for crossing one copy of that saddle from the site that its barrier counts from, by transition-state theory with no tunnelling or recrossing. Every method takes r²SCAN+rVV10's prefactors, which treat the adatom alone, on a held slab, as a quantum harmonic oscillator. The prefactors haven't been checked against measurements, and an error of 0.1 eV in a barrier changes a rate 49-fold at 25 °C and 5.6-fold at 400 °C.", "hopping, in the easiest direction": {"prefactor": "4.0e12, 4.0e12, 4.0e12, 4.0e12 (from vibrations of 2.8, 3.0 and 3.8 THz at the site, and 2.4 and 3.4 THz across the saddle)", "r²SCAN+rVV10": "2.6e-9, 4.8e-5, 3.4e0, 1.6e3", "PBEsol": "3.7e-12, 2.5e-7, 7.9e-2, 8.9e1", "RPBE": "3.0e-9, 5.2e-5, 3.6e0, 1.7e3", "fastest_over_slowest": "8.1e2, 2.1e2, 45, 19"}}, "routes_in_r²SCAN+rVV10": {"barrier for hopping, in the easiest direction": "Routes of this height span the whole plane. On the corrected potential one of them has 2 moves, of 2.8 and 2.2 Å, and advances by (-5.0, 0.0) Å."}, "sites_and_saddles_in_r²SCAN+rVV10": {"lowest site": {"place": "0.2 Å from a fourfold hollow", "nearest_neighbours_A": "1 Ni at 2.25, 2 Cu at 2.44, 1 Cu at 2.51", "height_over_the_clean_slab's_outermost_atom_A": 1.53, "most_displaced_atom_of_the_slab": "Cu, by 0.13 Å", "adatom's_Bader_charge_e": 0.35, "adatom's_Hirshfeld_moment_muB": 2.29, "cell's_moment_muB": 3.14, "change_in_the_work_function_eV": -0.36, "atoms_around_the_adatom_A": "W 0.00 0.00 0.00; Ni 1.15 1.15 -1.55; Cu -1.53 1.17 -1.50; Cu 1.17 -1.53 -1.50; Cu -1.45 -1.45 -1.44; Cu -0.16 -0.16 -3.23; Cu -0.16 2.36 -3.27; Cu 2.36 -0.16 -3.27; Cu 1.10 3.61 -1.53; Cu 3.61 1.10 -1.53; Cu -1.41 3.64 -1.53; Cu 3.64 -1.42 -1.53"}, "saddle of the hop": {"energy_over_the_lowest_site_eV": 1.253, "place": "a bridge", "nearest_neighbours_A": "1 Cu at 2.38, 1 Cu at 2.41", "height_over_the_clean_slab's_outermost_atom_A": 1.83, "most_displaced_atom_of_the_slab": "Cu, by 0.20 Å", "adatom's_Bader_charge_e": 0.26, "adatom's_Hirshfeld_moment_muB": 3.75, "cell's_moment_muB": 4.51, "change_in_the_work_function_eV": -0.4, "adatom's_rough_share_of_the_motion_along_the_path": 0.9, "atoms_around_the_adatom_A": "W 0.00 0.00 0.00; Cu 0.00 1.32 -1.98; Cu 0.00 -1.44 -1.93; Ni 2.44 1.17 -1.83; Ni -2.44 1.17 -1.83; Cu 2.46 -1.32 -1.76; Cu -2.46 -1.32 -1.76; Cu 1.27 -0.07 -3.60; Cu -1.27 -0.07 -3.60; Cu 0.00 3.74 -1.85"}, "saddle of the exchange, whose barrier isn't given": {"energy_over_the_lowest_site_eV": 0.506, "nearest_neighbours_A": "1 Ni at 2.19, 1 Cu at 2.35, 1 Cu at 2.47, 1 Cu at 2.55", "height_over_the_clean_slab's_outermost_atom_A": 1.17, "most_displaced_atom_of_the_slab": "Cu, by 0.80 Å", "adatom's_Bader_charge_e": 0.43, "adatom's_Hirshfeld_moment_muB": 1.73, "cell's_moment_muB": 2.21, "change_in_the_work_function_eV": -0.18, "adatom's_rough_share_of_the_motion_along_the_path": 0.14, "atoms_around_the_adatom_A": "W 0.00 0.00 0.00; Ni 1.65 0.87 -1.15; Cu -1.94 0.82 -1.06; Cu 1.20 -1.87 -1.08; Cu -1.46 -1.80 -1.06; Cu -0.15 -0.50 -2.72; Cu -0.17 1.93 -2.75; Cu 1.17 3.25 -1.12; Cu -1.46 3.24 -1.12; Cu 2.39 -0.64 -2.89; Cu 3.74 -0.03 -0.84; Cu -2.74 -0.54 -2.88; Cu -0.18 -3.05 -2.85"}, "end of the exchange": {"energy_over_the_lowest_site_eV": -1.118, "nearest_neighbours_A": "1 Ni at 2.26, 2 Cu at 2.55, 2 Cu at 2.57, 2 Cu at 2.59, 2 Cu at 2.63", "height_over_the_clean_slab's_outermost_atom_A": 0.12, "most_displaced_atom_of_the_slab": "Ni, by 2.37 Å, with its neighbours 1 W at 2.26, 2 Cu at 2.39, 1 Cu at 2.43 Å", "place": "in the place of the atom that it pushed out", "adatom's_Bader_charge_e": 0.61, "adatom's_Hirshfeld_moment_muB": 0.7, "cell's_moment_muB": 1.28, "change_in_the_work_function_eV": -0.14, "atoms_around_the_adatom_A": "W 0.00 0.00 0.00; Ni 1.23 1.23 1.45; Cu 0.03 -2.55 -0.12; Cu -2.55 0.03 -0.12; Cu 1.30 -1.23 -1.85; Cu -1.23 1.30 -1.85; Cu -1.25 -1.25 -1.89; Cu 1.28 1.28 -1.85; Cu 2.63 0.01 -0.07; Cu 0.01 2.63 -0.06; Cu -2.46 -2.46 -0.10; Cu -2.48 2.53 -0.10; Cu 2.53 -2.48 -0.10; Cu 2.56 2.56 -0.07; Cu 0.03 0.03 -3.64"}}, "clean_surface": {"work_function_eV": {"r²SCAN+rVV10": 4.73, "PBEsol": 4.77, "RPBE": 4.43}, "top_layer's_d_band_centre_from_the_Fermi_level_eV": {"r²SCAN+rVV10": {"Cu": -2.42, "Ni": -1.01}}}, "free_atom": {"moment_muB": {"r²SCAN+rVV10": 6.0, "PBEsol": 6.0, "RPBE": 6.0}, "note": "Each is that method's lowest state, while the real atom has 4 unpaired electrons (by ASE's table)."}, "notes_on_the_results": {"doubts": ["r²SCAN+rVV10 converged on a lower saddle than the one given, which the search's last paths don't include, so it may have missed a lower route.", "At the saddle of the exchange an atom far from the adatom has moved by 0.5 Å, so its energy probably depends on the cell's size.", "The methods give the adatom unlike spins at its lowest site, with 2.3 μB in r²SCAN+rVV10, 1.0 μB in PBEsol and 2.0 μB in RPBE."]}, "run_times": ["r²SCAN+rVV10 relaxation of a bulk metal in the DFT code (1 atoms): 8 s on 8 vCPUs (AMD EPYC).", "r²SCAN+rVV10 relaxation of a clean slab (80 atoms): 685 s on 16 vCPUs (AMD EPYC).", "search for sites and paths on the learned potential PET-OMat-S v1.0.0 (81 atoms): 293 s on 8 vCPUs (AMD EPYC).", "r²SCAN+rVV10 single points that steer the search in the DFT code, 10 runs (81 atoms): 201 to 916 s each on 16 vCPUs (AMD EPYC, AMD EPYC 9755, Intel Xeon, Intel Xeon 6975P-C).", "search for sites and paths on the learned potential PET-OMat-S v1.0.0, corrected to the DFT points so far, 8 runs (81 atoms): 168 to 419 s each on 8 vCPUs (AMD EPYC, Intel Xeon).", "r²SCAN+rVV10 points that settle a minimum, and its search for lower states, in the DFT code, 3 runs (81 atoms): 1,105 to 1,870 s each on 16 vCPUs (AMD EPYC, Intel Xeon).", "r²SCAN+rVV10 points that settle a saddle, and its search for lower states, in the DFT code, 6 runs (81 atoms): 785 to 3,791 s each on 16 vCPUs (AMD EPYC, Intel Xeon).", "r²SCAN+rVV10 single point of a clean slab, with the search for lower states, in the DFT code (80 atoms): 947 s on 16 vCPUs (AMD EPYC).", "r²SCAN+rVV10 states of a free atom in the DFT code (1 atoms): 32 s on 8 vCPUs (AMD EPYC).", "r²SCAN+rVV10 single points for the adatom's vibrations in the DFT code, 2 runs (81 atoms): 893 to 904 s each on 16 vCPUs (Intel Xeon).", "PBEsol relaxation of a bulk metal in the DFT code (1 atoms): 7 s on 8 vCPUs (AMD EPYC).", "PBEsol relaxation of a clean slab, 2 runs (80 atoms): 30 to 460 s each on 16 vCPUs (AMD EPYC).", "PBEsol single point of a clean slab, with the search for lower states, in the DFT code (80 atoms): 374 s on 16 vCPUs (AMD EPYC).", "PBEsol states of a free atom in the DFT code (1 atoms): 13 s on 8 vCPUs (AMD EPYC).", "PBEsol points that settle a minimum, and its search for lower states, in the DFT code (81 atoms): 869 s on 16 vCPUs (Intel Xeon).", "PBEsol points that settle a saddle, and its search for lower states, in the DFT code, 2 runs (81 atoms): 617 to 928 s each on 16 vCPUs (AMD EPYC, Intel Xeon).", "RPBE relaxation of a bulk metal in the DFT code (1 atoms): 6 s on 8 vCPUs (AMD EPYC).", "RPBE relaxation of a clean slab, 2 runs (80 atoms): 40 to 289 s each on 16 vCPUs (AMD EPYC).", "RPBE single point of a clean slab, with the search for lower states, in the DFT code (80 atoms): 392 s on 16 vCPUs (AMD EPYC).", "RPBE states of a free atom in the DFT code (1 atoms): 13 s on 8 vCPUs (AMD EPYC).", "RPBE points that settle a minimum, and its search for lower states, in the DFT code (81 atoms): 417 s on 16 vCPUs (AMD EPYC).", "RPBE points that settle a saddle, and its search for lower states, in the DFT code, 2 runs (81 atoms): 589 to 1,549 s each on 16 vCPUs (AMD EPYC, Intel Xeon)."]}